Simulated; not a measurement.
{"formula": "CeTiF6", "space_group": "Immm", "property": "band gap", "method": {"name": "HSE06, without phonons or spin–orbit coupling", "program": "dft", "known_error": "In our tests on 44 magnetic insulators of 3d metals, HSE06 missed the measured gap, mostly an edge of absorption, by 0.7 eV on average, and was usually too wide."}, "notes": ["The least direct gap is taken within one spin.", "Excitations within a partly filled d shell can absorb light far below this gap.", "Coordinates of k are in the reciprocal axes of the conventional cell.", "The remaining notes are on the crystal's structure and ground state.", "An order of f orbitals can distort a crystal far more here than it really does.", "r²SCAN+U can choose the wrong magnetic order, or give one to a crystal that really has none."], "caution": "The crystal's structure or ground state is in some doubt; see the notes after the results.", "structure": {"cell": {"a": 5.983, "b": 6.129, "c": 8.584}, "sites": [["Ce", "2a", 0, 0, 0], ["Ti", "2c", 0.5, 0.5, 0], ["F", "4i", 0, 0, 0.2669], ["F", "8n", 0.2732, 0.2677, 0]], "relaxed_in": "r²SCAN+U (U = 1 eV on Ce and 1.4 eV on Ti)", "starting_structure": "a calculated one, made by putting other elements into a structure from the Materials Project or the Crystallography Open Database and relaxing it with the learned potential PET-OMat"}, "values": {"band_gap_eV": 3.09, "gap_type": "indirect", "valence_top_at": "zone-boundary point k = (0, 0, 1)", "conduction_bottom_at": "Γ", "least_direct_gap_eV": 3.12, "least_direct_gap_at": "zone-boundary point k = (0, 0, 1)", "sizes_of_the_largest_moments_within_atomic_spheres_μB": {"Ce": 0.94, "Ti": 0.73}}, "ground_state": {"method": "r²SCAN+U", "program": "dft", "energy_above_hull_meV_per_atom": 80, "band_gap_eV": 1.83, "magnetic_order": "ferromagnetic", "kind_of_order_is_decided_in_this_method": false}, "notes_on_the_results": {"notes": ["Both edges belong to the majority spin.", "The remaining notes are on the crystal's structure and ground state.", "The crystal's relaxation began in space group Fm-3m with 8 atoms in the primitive cell, and didn't keep that symmetry.", "The magnetic order is undecided, since the lowest states are too close to rank with confidence.", "The gap depends on the order: in r²SCAN+U and on the same k-points, another state, with opposed spins and no net moment, has a gap that is 0.09 eV wider."]}, "run_times": {"this_property": ["HSE06 single point with band energies, with its SCF unconverged (8 atoms, 48 k-points, bands at 3 k-points, spin-polarised): 13 s on 16 vCPUs (AMD EPYC).", "HSE06 single point with band energies (8 atoms, 48 k-points, bands at 3 k-points, spin-polarised): 1.9 min on 16 vCPUs (Intel Xeon).", "Together these used 34 vCPU-minutes."]}}